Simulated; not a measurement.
{"formula": "Co5In6", "space_group": "Immm", "property": "plasma frequency and Fermi velocity", "method": {"name": "r²SCAN", "program": "The DFT code and BoltzTraP2 26.3.1", "known_error": "In our tests on 28 metals, its plasma frequencies missed the measured ones by 13% in the median and were mostly too high, most of all in the magnets Fe and FeSn, at 1.7 and 2.6 times the measured."}, "notes": ["BoltzTraP2 interpolated the bands from 1171 irreducible k-points. The sums over the Fermi surface are at 300 K, without spin–orbit coupling, averaged over magnetic domains. The plasma frequency is Drude's, unscreened. All electrons are taken to have one mean free path λ, which isn't calculated. Correlations that make electrons heavier are left out.", "These are the figures of the magnetic order that is given, and can change much with that order.", "The remaining notes are on the crystal's structure and ground state.", "r²SCAN puts the magnetic metals Cr, Fe and Co too low in energy beside many of their compounds, so one that has been made can seem unstable, most of all where that element is among its competing phases.", "r²SCAN can give a metal moments that are too large, or that the real one lacks, and can choose the wrong order."], "caution": "The crystal's structure or ground state is in some doubt; see the notes after the results.", "structure": {"cell": {"a": 4.422, "b": 6.182, "c": 13.199}, "sites": [["Co", "2a", 0, 0, 0], ["Co", "4i", 0, 0, 0.3291], ["Co", "4j", 0.5, 0, 0.1643], ["In", "4h", 0, 0.2411, 0.5], ["In", "8l", 0, 0.2546, 0.163]], "relaxed_in": "r²SCAN", "starting_structure": "a guess, made by putting other elements into a known structure and scaling its cell"}, "values": {"plasma_frequency_eV": 2.63, "rms_fermi_velocity_1e5_m_per_s": 3.32, "resistivity_times_mean_free_path_1e-16_ohm_m2": 26.0, "lowest_plasma_frequency_eV": 2.46, "highest_plasma_frequency_eV": 2.72, "resistivity_times_mean_free_path_along_best_axis_1e-16_ohm_m2": 25.0, "resistivity_times_mean_free_path_along_worst_axis_1e-16_ohm_m2": 27.8}, "ground_state": {"method": "r²SCAN", "program": "dft", "energy_above_hull_meV_per_atom": 155, "magnetic_order": "antiferromagnetic"}, "notes_on_the_results": {"notes": ["The plasma frequency is 2.72 eV along c, 2.70 along a and 2.46 along b, with a root mean square of 2.63. On their own k-mesh, these sums have 0.39 states per eV and atom at the Fermi level.", "The resistivity times λ is 25.0 × 10⁻¹⁶ Ω m² along a, 25.2 along c and 27.8 along b, with a harmonic mean of 26.0.", "The remaining notes are on the crystal's structure and ground state.", "In its magnetic order, a distortion strains the crystal by up to 0.8% and shifts atoms by up to 0.03 Å, which is averaged out in the structure that is given."]}, "run_times": {"this_property": ["r²SCAN single point with band energies, 11 runs (22 atoms, 240 k-points, spin-polarised): from 66 s (bands at 72 k-points) to 2.8 min (bands at 320 k-points) on 16 vCPUs (AMD EPYC), summing to 21 min.", "BoltzTraP2, band interpolation and Boltzmann transport, 4 runs (22 atoms, 20 bands): from 4 s (72 irreducible k-points) to 8 s (1,171 irreducible k-points) on 4 vCPUs (AMD EPYC), summing to 22 s.", "Together these used 5.6 vCPU-hours."]}}